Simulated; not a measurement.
{"formula": "PbO", "space_group": "Pbcm", "property": "doping limits", "method": {"name": "r²SCAN+rVV10 supercells of the charged native defects, at one k-point, corrected for their size, and set against HSE06's band edges", "program": "VASP 6.6.1, with our DFT code for the band edges and the permittivity, and pydefect 0.10.1 for the correction", "known_error": "Where two crystals' limits differed by 0.75 eV or more, the one with the lower value had reached the higher measured carrier density in 26 of 26 p-type pairs, mostly against three oxides, and 36 of 47 n-type ones, and in wide gaps the limits can be too hopeful by 0.7 eV or more."}, "notes": ["A limit is the Fermi level at which the first of these native defects costs nothing, and says nothing of whether a dopant dissolves or is shallow.", "The remaining notes are on the crystal's structure and ground state.", "The crystal's relaxation began in space group Pca2_1 with 8 atoms in the primitive cell, and ended within 0.03 Å of the higher symmetry of space group Pbcm.", "The gap in r²SCAN+rVV10 is typically 20 to 30% too narrow, by our tests.", "With spin–orbit coupling a gap in r²SCAN+rVV10 is usually too narrow, so it needn't be nearer the real one than the gap without."], "caution": "Some of these results are doubtful; see the notes after them.", "structure": {"cell": {"a": 5.93, "b": 5.508, "c": 4.706}, "sites": [["Pb", "4d", 0.2298, 0.0109, 0.25], ["O", "4d", 0.1329, 0.407, 0.25]], "relaxed_in": "r²SCAN+rVV10", "starting_structure": "a calculated one from the Materials Project"}, "values": {"host_band_gap_eV": 2.96, "p_type_limit_above_valence_band_eV": 0.65, "n_type_limit_below_conduction_band_eV": -0.04, "growth_for_these_limits": "the best for each doping"}, "ground_state": {"method": "r²SCAN+rVV10", "program": "our DFT code", "energy_above_hull_meV_per_atom": 0, "magnetic_order": "none"}, "notes_on_the_results": {"notes": ["The limits are from vacancies of Pb and O; interstitial Pb and O; the antisites O on Pb and Pb on O. Net charges are in brackets, with any spin. With its electrons paired, each is taken at its usual charges, or, if it has none, at growing charges of both signs, up to one that is too great for it, and beyond 4 only as far as its ions' full charges lead. Unpaired electrons are tried where one of those states has a level for them. A listed state needn't be the defect's stable one anywhere in the gap, and at a high charge may include carriers that the host traps beside it. The supercell has 64 atoms, and its images lie 11.1 Å apart. There, at one mean-value k-point, away from Γ, VASP relaxed 45 defect structures with PBEsol, and then, with r²SCAN+rVV10, each defect's best at each charge that it held. A relaxation stops, often at its first step in the second functional, once it is predicted to gain under 4 meV more in the first or 8 meV in the second, and that gain is counted. One that runs out of steps may have up to 50 meV left. The size correction (after Kumagai and Oba) uses a static permittivity of 9 to over 200 by axis.", "Aligned by the mean electrostatic potential, HSE06's valence-band top lies 0.39 eV below r²SCAN+rVV10's, and its conduction-band bottom 0.15 eV above r²SCAN+rVV10's, whose gap is 2.42 eV with the supercell's settings. These values leave out spin–orbit coupling, which narrows the ground state's gap by 0.12 eV. The chemical potentials are bounded by the crystal's competing phases, calculated in our DFT code with r²SCAN+rVV10 at 0 K, and by O₂ at 1000 K and 1 bar, with free energies from CODATA and the NIST-JANAF tables. Any lower form of its own formula is ignored.", "p-type limit: 0.65 eV, counted from the valence-band top into the gap. With the Fermi level there, the O vacancy (2+) costs nothing. This is in the growth that favours p-type doping most, with chemical potentials, counted from the elements at 0 K, of −1.43 eV for Pb and −1.10 eV for O, in equilibrium with O₂ gas at 1000 K and 1 bar.", "In that growth, with the Fermi level at the valence-band top, the formation energies, in the order in which the donors would pin it, are −1.30 eV for the O vacancy (2+), −0.74 eV for Pb on O (4+), 0.06 eV for interstitial Pb (4+), 0.56 eV for interstitial Pb (3+, spin 1/2), 1.37 eV for O on Pb (5+, spin 1/2), 0.95 eV for Pb on O (3+, spin 1/2), 1.59 eV for O on Pb (4+), 1.22 eV for interstitial Pb (2+), 0.65 eV for the O vacancy (+, spin 1/2), 2.28 eV for O on Pb (3+, spin 1/2), 2.56 eV for Pb on O (2+), 2.71 eV for O on Pb (2+), 3.38 eV for interstitial Pb (+, spin 1/2), 3.77 eV for O on Pb (+, spin 1/2) and 4.78 eV for Pb on O (+, spin 1/2). Around the O vacancy (2+), its 4 nearest Pb (at first 2.23 to 2.46 Å away) move by 0.1 to 0.4 Å outwards.", "n-type limit: −0.04 eV, counted from the conduction-band bottom into the gap, and so inside the band. Only with the Fermi level there would the Pb vacancy (2−) cost nothing. In a gap this wide, the error in that edge leaves it open whether n-type doping is hindered. This is in the growth that favours n-type doping most, with chemical potentials, counted from the elements at 0 K, of 0.00 eV for Pb and −2.53 eV for O, in equilibrium with elemental Pb.", "In that growth, with the Fermi level at the conduction-band bottom, the formation energies, in the order in which the acceptors would pin it, are 0.07 eV for the Pb vacancy (2−), 0.32 eV for O on Pb (4−), 0.36 eV for interstitial O (2−), 1.96 eV for O on Pb (3−, spin 1/2), 3.76 eV for Pb on O (5−, spin 1/2), 3.45 eV for Pb on O (4−), 3.32 eV for Pb on O (3−, spin 1/2), 2.84 eV for Pb on O (2−), 3.45 eV for O on Pb (2−), 1.77 eV for interstitial O (−, spin 1/2), 2.35 eV for the Pb vacancy (−, spin 1/2), 3.32 eV for Pb on O (−, spin 1/2) and 5.41 eV for O on Pb (−, spin 1/2). Where a defect costs more at a greater charge, by these energies it never takes that charge with the Fermi level in the gap. Around the Pb vacancy (2−), its 4 nearest O (at first 2.23 to 2.46 Å away) move by up to 0.4 Å outwards.", "HSE06 often falls short in a gap this wide. DD-RSH-CAM, a hybrid whose exact exchange follows the crystal's screening in r²SCAN, puts the band edges 3.4 eV apart, by our DFT code and without spin–orbit coupling. In oxides that is often 0.5 eV or more too wide. With its edges in place of HSE06's, the same defects would give a p-type limit of 0.98 eV and an n-type limit of 0.05 eV. In our tests on four oxides and nitrides, published n-type limits lay within about 0.2 eV of DD-RSH-CAM's, and three p-type ones between the two hybrids'."]}, "run_times": {"this_property": ["Our DFT code, r²SCAN single point, 2 runs (8 atoms): 5 s (72 k-points) and 8 s (240 k-points) on 4 vCPUs (AMD EPYC 9R45).", "Our DFT code, r²SCAN single point with band energies, 4 runs (8 atoms): from 6 s (72 k-points, bands at 15 k-points) to 11 s (72 k-points, bands at 91 k-points) on 4 vCPUs, summing to 37 s.", "Our DFT code, r²SCAN single point with band energies (8 atoms, 72 k-points, bands at 49 k-points): 4 s on 16 vCPUs (AMD EPYC).", "Our DFT code, HSE06 single point with band energies (8 atoms, 64 k-points, bands at 5 k-points): 53 s on 16 vCPUs (AMD EPYC).", "Our DFT code, r²SCAN DFPT Γ-point phonons, permittivity and Born charges with their ground state (8 atoms, 96 k-points, further k-points of its own for the field's response): 1.8 min on 4 vCPUs (Intel Xeon Platinum 8375C).", "Our DFT code, r²SCAN DFPT Γ-point phonons with their ground state (8 atoms, 384 k-points): 72 s on 4 vCPUs (AMD EPYC 9R45).", "pydefect, finite-size charge corrections, 74 runs: 2 to 5 s each on 4 vCPUs, summing to 4.1 min.", "Our DFT code, r²SCAN DFPT permittivity and Born charges with their ground state (8 atoms, 96 k-points, further k-points of its own for the field's response): 15 s on 16 vCPUs (AMD EPYC).", "Our DFT code, RPA@r²SCAN dielectric matrix at one q-point with its ground state (8 atoms, 4 k-points, 641 empty bands, 150 eV screening cutoff): 17 s on 16 vCPUs (AMD EPYC).", "Our DFT code, DD-RSH-CAM single point (8 atoms, 64 k-points): 37 s on 16 vCPUs (AMD EPYC).", "Our DFT code, DD-RSH-CAM's screened stand-in single point with band energies (8 atoms, 64 k-points, bands at 5 k-points): 62 s on 16 vCPUs (AMD EPYC).", "Its runs, timed or not, include those on the perfect crystal, and any on an element, but not those behind its hull of competing phases."]}}